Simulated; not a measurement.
{"material": "amorphous Si₅₀La₂₁Ti₁₉Al₁₀ oxide", "nominal_atomic_percent": {"Al": 3.51, "La": 7.38, "O": 64.85, "Si": 17.57, "Ti": 6.68}, "how_its_cells_were_made": "The learned potential PET-MAD-S 1.6 cooled 6 melts of about 100 atoms (starting temperature 3800 to 4300 K) at 84 to 95 K/ps, with its pressure corrected to DFT's, to 45% of their starting temperature, and then to 300 K in a few ps. VASP, in r²SCAN+rVV10 without spin, then relaxed each glass's atoms and volume at 0 K. Springs kept the hot anions from pairing. So fast a quench leaves more disorder than a real glass has, and the composition may really crystallise or unmix.", "cells": 6, "density": {"method": "The volume that VASP's r²SCAN+rVV10 gave after the learned potential's quench.", "known_error": "It was 4% from the measured density (root mean square) in 45 oxide glasses and dense films.", "g_per_cm3": 3.63}, "thermal_conductivity": {"method": "Calculated by the harmonic theory of Allen and Feldman, in r²SCAN+rVV10 without spin, by our plane-wave PAW DFT code. That relaxed each cell's atoms again at its volume, to 0.003 eV/Å, and found its force constants by perturbation theory, at 500 eV and Γ. They were interpolated to 4×4×4 wavevectors, with the long-ranged forces of the Born charges. A mode's diffusivity sums its couplings to the others by the heat flux, and we gave that sum's delta function a Gaussian's standard deviation of 1.3 meV, which is four spacings of the lower half of the modes. The modes have Bose–Einstein statistics, and the structure is frozen at every temperature. Anharmonicity, the long free paths of sound waves, any electrons' heat and a film's interfaces are left out.", "known_error": "It usually reads low, and it failed its check on films. For about 55 bulk oxide glasses at room temperature, it gave a median 0.8 of the measured value, and 0.65 to 1.1 for eight in ten. About a quarter of those were measured as diffusivities, which we multiplied by our own heat capacities. For 19 oxide and nitride films the median was 0.8 too, but that range was 0.5 to 1.6, and it predicted the changes between one laboratory's films no better than assuming none. In–Zn and In–Ga–Zn oxides read 0.45 to 0.75, and no oxide of Hf or Zr could be checked. Other temperatures are nearly unchecked, and the cold values can be much lower still, as Si₃N₄'s was at 100 K.", "numerical_tests": "In tests on three to fourteen oxide cells each, other k-points, a higher cutoff or HSE06 moved the value at 300 K by under 2%. Twice the atoms moved Al₂O₃'s by 2%, and SiO₂'s by −1 ± 8%. VASP's force constants, with our own sum, agreed within 3% in two cells.", "cautions": ["Some of these results are doubtful; see the notes after them."], "at_300_k_w_per_m_k": 0.747, "its_standard_error_over_the_cells": 0.02, "by_cell_at_300_k_w_per_m_k": {"1": 0.763, "2": 0.734, "3": 0.794, "4": 0.792, "5": 0.731, "6": 0.668}, "thermal_diffusivity_at_300_k_mm2_per_s": 0.37, "by_temperature_w_per_m_k": {"100 K": 0.381, "150 K": 0.522, "200 K": 0.622, "250 K": 0.693, "300 K": 0.747, "400 K": 0.819, "500 K": 0.863, "600 K": 0.891}, "notes_on_the_results": {"cautions": ["In cells 4 and 5, some interpolated modes away from Γ are imaginary, and are left out."]}}, "minimum_thermal_conductivity": {"method": "Cahill and Pohl's formula, for comparison, with the speeds of sound from Voigt's averages of VASP's r²SCAN+rVV10 elastic constants. For those a learned potential proposed how the ions follow a strain.", "known_error": "For about 75 oxides and nitrides, the value at 300 K was a median 1.0 times the measured one, and 0.7 to 1.6 for eight in ten. Such cells' Young's moduli average about a fifth under the measured ones, so the speeds are probably a tenth low.", "longitudinal_and_transverse_speeds_km_per_s": [5.23, 2.94], "at_300_k_w_per_m_k": 0.96, "at_high_temperature_w_per_m_k": 1.1}, "thermodynamics": {"method": "Our harmonic sums over the same r²SCAN+rVV10 modes of our DFT code, at constant volume.", "known_error": "They weren't checked against measurements. They leave out anharmonicity, expansion, the glass transition and the configurational entropy.", "heat_capacity_j_per_g_k": {"100 K": 0.221, "150 K": 0.334, "200 K": 0.425, "250 K": 0.498, "300 K": 0.557, "400 K": 0.642, "500 K": 0.696, "600 K": 0.732}, "vibrational_entropy_at_300_k_j_per_k_and_mole_of_atoms": 17.0, "zero_point_energy_mev_per_atom": 87.4}, "vibrations": {"method": "Our sums over the same harmonic r²SCAN+rVV10 modes and Allen–Feldman diffusivities of our DFT code, with the cells pooled. A participation ratio is 1 where all atoms share a mode's energy equally.", "known_error": "They weren't checked against measurements. In four cells of various glasses, VASP's wavenumbers agreed within about 5 cm⁻¹ (root mean square). So small a cell describes the lowest band poorly, and overstates a localised mode's participation ratio.", "columns": ["per cent of the modes", "their mean diffusivity in mm²/s", "per cent of the conductivity at 300 K", "their mean participation ratio at Γ", "per cent of the infrared intensity at Γ, by the Born charges of every cell"], "by_wavenumber_per_cm": {"0 to 100": [7.9, 0.641, 20.3, 0.2, 0.8], "100 to 200": [15.1, 0.458, 27.0, 0.39, 3.5], "200 to 300": [14.3, 0.373, 19.3, 0.44, 5.1], "300 to 400": [13.2, 0.32, 13.7, 0.41, 8.0], "400 to 500": [11.1, 0.281, 8.8, 0.4, 10.6], "500 to 600": [7.7, 0.233, 4.2, 0.3, 9.6], "600 to 700": [6.0, 0.218, 2.6, 0.26, 8.8], "700 to 800": [5.4, 0.175, 1.5, 0.2, 7.9], "800 to 900": [4.6, 0.128, 0.7, 0.13, 12.2], "900 to 1000": [6.5, 0.162, 0.9, 0.15, 15.6], "1000 to 1100": [5.4, 0.216, 0.8, 0.15, 12.1], "1100 to 1200": [2.6, 0.168, 0.2, 0.06, 5.3], "1200 to 1300": [0.2, 0.081, 0.0, 0.02, 0.4]}}, "dielectric_response": {"method": "Perturbation theory in r²SCAN+rVV10 by our DFT code, on a shifted 2×2×2 mesh, with the ions' part from the harmonic modes at Γ. One soft mode can dominate that part in a cell, so these are medians over every cell.", "known_error": "These weren't themselves checked against measurements. In 356 oxide cells both constants were a median 2% above those of a method in VASP, whose static constant erred by about 25% against measured oxides. That one was 1.6 to 1.8 times too high for five of nine films with much La or Zr, and only 0.4 to 0.6 of the four highest measured constants, those of Nb₂O₅, SrTa₂O₆, LaLuO₃ and a bismuth borate.", "electronic_dielectric_constant": 3.12, "static_dielectric_constant": 11.3, "mean_born_charges_e": {"Al": 2.84, "La": 4.05, "O": -1.95, "Si": 3.39, "Ti": 4.16}}, "run_times": ["r²SCAN+rVV10 relaxation, perturbation theory with a field and Allen–Feldman sums in our DFT code, 6 runs (99 to 102 atoms): 462 to 619 s each on 16 vCPUs (AMD EPYC)."]}